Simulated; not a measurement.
{"formula": "Zr6CO", "space_group": "P-31c", "property": "surface energy and work function", "of": {"face": "(0 0 0 1)", "terminations": ["3 Zr, with C at 1.33 Å beneath it as cut", "O, with 3 Zr at 1.31 Å beneath it as cut"]}, "method": {"name": "r²SCAN on a slab", "program": "dft", "known_error": "In our r²SCAN tests, work functions were 0.2 eV too low on average and up to 0.7 (37 faces of 16 crystals), and five elements' mean surface energies within 21% of measurement; compounds' are untested."}, "notes": ["The surface stress is rough: in our test on one face of a metal, it went from 0.8 to 1.9 N/m with the mesh and the thickness.", "The cut breaks 32.0 Zr–Zr (3.23 to 3.28 Å) and 10.7 Zr–O (2.29 Å) bonds per nm², for the two new faces together.", "The slab's two sides differ, so its energy and stress are their means, and any pair of numbers is in the order of the terminations.", "The slab is bare and stoichiometric. A learned potential (PET-OMat) chose its cut and starting positions, from which r²SCAN relaxed it, with its middle held. A reconstruction may have been missed, and no other thickness was tried."], "structure": {"cell": {"a": 5.696, "c": 10.587}, "sites": [["Zr", "12i", 0.0146, 0.3362, 0.1242], ["C", "2c", "1/3", "2/3", 0.25], ["O", "2b", 0, 0, 0]], "relaxed_in": "r²SCAN", "starting_structure": "a calculated one from the Alexandria database", "slab": {"atoms": 16, "thickness_A": 10.6, "surface_cell": {"a": 5.7, "b": 5.7, "gamma": 120.0}}}, "values": {"mean_surface_energy_J_per_m2": 1.78, "work_function_eV": [4.2, 3.82], "mean_tensile_surface_stress_averaged_over_directions_N_per_m": 1.0, "outer_atoms_move_out_from_slab_middle_A": [{"Zr": -0.06}, {"O": -0.41}]}, "ground_state": {"method": "r²SCAN", "program": "dft", "energy_above_hull_meV_per_atom": 40, "magnetic_order": "none"}, "notes_on_the_results": {"notes": ["Another cut of this face gives 1.76 J/m²."]}, "run_times": {"this_property": ["The learned potential PET-OMat, first guess at the structure, which DFT may not use (16 atoms): 10 s on 4 vCPUs (AMD EPYC).", "The learned potential PET-OMat, screening and relaxations of candidate slabs, 3 runs (at most 112 atoms): from 58 s (1 face) to 3.9 min (14 faces) on 16 vCPUs, summing to 6.0 min.", "r²SCAN relaxation in a fixed cell, 6 runs (cell with vacuum): from 16 s (16 atoms, 49 k-points, 5 steps) to 3.3 min (48 atoms, 21 k-points, 8 steps) on 16 vCPUs (Intel Xeon), summing to 14 min.", "r²SCAN single point, 10 runs: from 20 s (16 atoms, 100 k-points, cell with vacuum) to 3.3 min (48 atoms, 50 k-points, cell with vacuum) on 16 vCPUs (Intel Xeon), summing to 18 min.", "Together these used 10 vCPU-hours.", "These runs were for 6 cuts of its faces together."]}}